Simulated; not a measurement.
{"what": "the Si 2p XPS line, atom by atom", "series": ["the Si 2p line in this stack, by the atom's bonds and depth, with typical atoms of the commonest and the most unlike bondings", "the core lines of HfO₂/SiO₂ on Si(001) and of stacks of the same bonding, by the high-κ layer's share of Zr", "the Si 2p line of a film, from that of the Si beside it, by the film", "the Si 2p line of Si in each bonding at an interface, from that of the Si there, by the stack"], "stack": "ZrO₂/SiO₂ on Si(001)", "model": "The clean cell has 289 atoms and is 10.9 × 10.9 Å in the plane. It repeats 16 Å of Si, 6 Å of amorphous SiO₂, 10 Å of amorphous ZrO₂ and 6 Å of amorphous SiO₂, with no vacuum. The cell is a periodic stack of 16 Å of Si(001), at its own r²SCAN lattice in the plane, and 10 Å of amorphous ZrO₂, of about 5.5 g/cm³, with 6 Å of amorphous SiO₂ between them on each side. The channel's two faces have 24 Si–O and 4 Si–H bonds, and 2 Si–Si between their own atoms. The film has just enough oxygen to close every shell. The learned potentials NEP89 and PET-MAD melted the film and cooled it over about 160 ps, with restraints that kept the faces' chosen bonds, the layers and a small dipole, and kept it from crystallising. It was chosen from several such quenches for a clean gap and a weak field in the channel, in r²SCAN, as HfO₂/SiO₂ on Si(001), whose elements were then changed. r²SCAN made and undid 12 defects in it, to let it settle, and relaxed its atoms and its period. A real interface has many local structures, and this is only one model.", "method": "XPS binding energies by ΔSCF in VASP 6.6.1, with plane waves to 420 eV and PAW potentials, in the screened hybrid HSE06, the meta-GGA r²SCAN and the GGA PBEsol, each self-consistent. A binding energy is the total energy with one core electron taken from one atom, less the ground state's, with the atoms held. The valence electrons relax about the hole. The hole is spherical and has no spin, and the other core electrons are frozen, so there are no multiplets, spin–orbit splittings, satellites or widths. The structures were relaxed beforehand in our DFT code's HSE06. The runs have the one k-point (¼, ¼, ¼). The electron leaves the cell, and the hole's periodic images are removed by this study's own solution of Komsa and Pasquarello's model, with the layers' calculated optical permittivities. That leaves a lone hole at its nearest interface, with the thick layer on each side going on for ever, and with any layer of under 8.5 Å between them as it is. No layer has free carriers. The PAW files are H, O, Si_GW and Zr_sv. VASP's warning from BRMIX comes once, as a charged cell's run starts from neutral atoms' densities, and is harmless there. Where mixing didn't settle, a run went on by direct minimisation, and any error from FEXCP is that first try's.", "known_errors": "Against measurements, this study's HSE06 values (r²SCAN's at metals) were off on average by 0.32 eV (28.4%) in 55 shifts of atoms at interfaces or defects (with the right sign in 50 of the 51 of 0.3 eV or more), 0.33 eV (12.1%) in 16 shifts between layers (with the right sign in 16 of the 16 of 0.3 eV or more) and 0.42 eV (42% of a typical shift of 1 eV) in 38 lines counted from another element's or from a metal's Fermi level. Our marks are 25% with nine right signs in ten for each of the first two groups, and 0.5 eV for the third. By those, the first misses. Without GeO₂'s values, whose miss led us to change Ge's PAW file, the first group was 0.29 eV (26.6%) off, and the first misses. 49 more measured values have no calculated one. A measured peak's assignment to a bonding is itself often inferred, and some were measured on another shell, as Ga's and Ge's 3d. Of the shifts in the first two groups, Si's 36 were 0.20 eV (10.8%) off. As a test of the frozen core, HSE06's shifts between gas molecules were set against all-electron ΔSCF in PySCF: Si 2p was, on average over 5 shifts, 0.26 eV (12%) too large. In r²SCAN, a cell of twice the area moved six shifts in three clean stacks by up to 0.04 eV (4% of a shift of 1 eV), and a 4 × 4 mesh of k-points by up to 0.01. A shift between two layers includes this model's interface dipole. Its error can only be judged from the band offsets, which have the functional's own error too. In our DFT code's HSE06 its barrier for holes from Si into amorphous SiO₂, as a mean over its interfaces, is 0.61 eV (14%) under the median of 4 laboratories' measurements.", "conventions": "A shift is positive where the binding energy is higher, and counts from a layer's mean line in the clean stack: Si 2p from that of the Si. A mean line is that of the layer's regular inner atoms, with their mean initial state and the mean screening of up to three of them. A shift's initial-state part is that of the core's Kohn–Sham level in the ground state, and its final-state part is the rest, which comes from how the hole is screened. Each binding energy is calculated as a difference from the same line in a gas, and put on an absolute scale by the measured Si 2p at 107.3 eV in SiH₄ (as given in Ozaki, arXiv:1607.05544, 2016). A shift uses no measured value. The valence edge of Si is its bulk's, at the layer's middle in the clean stack, in each functional's own bands, and a crystal's includes spin–orbit coupling. Its distance from this cell's last filled level is our DFT code's, with r²SCAN's for PBEsol. A measurement from the Fermi level is higher by that level's height over the edge. An IAO charge is an atom's charge in our DFT code's intrinsic atomic orbitals, in HSE06, without the hole. Atoms keep their numbers in the clean stack. A depth counts from the plane that divides two layers, which an interface's own atoms can lie on either side of. Interface 1 is the upper (001) face of Si under SiO₂. Interface 2 is the first interface of SiO₂ with ZrO₂. Interface 3 is the second interface of SiO₂ with ZrO₂. Interface 4 is the lower (001) face of Si under SiO₂.", "mean_lines": [{"line": "Si 2p", "layer": "Si", "inner_atoms": 64, "of_which_a_hole_counts_in_the_mean": 1, "shift_eV": "the zero", "Si 2p binding energy from the valence edge of Si, eV": {"HSE06": 99.13, "r²SCAN": 99.28, "PBEsol": 99.59}, "standard_deviation_of_their_initial_state_shifts_in_PBEsol_eV": 0.07, "slope_of_the_layer's_initial_state_shifts_along_z_in_PBEsol_eV_per_nm": 0.03, "part of the line that is screening by the other layers, in the continuum model, eV": 0.02}, {"line": "Si 2p", "layer": "amorphous SiO₂ between interfaces 1 and 2", "inner_atoms": 9, "of_which_a_hole_counts_in_the_mean": 3, "shift_eV": {"HSE06": 3.71, "r²SCAN": 3.8, "PBEsol": 3.41}, "Si 2p binding energy from the valence edge of Si, eV": {"HSE06": 102.83, "r²SCAN": 103.08, "PBEsol": 103.0}, "standard_deviation_of_their_initial_state_shifts_in_PBEsol_eV": 0.22, "slope_of_the_layer's_initial_state_shifts_along_z_in_PBEsol_eV_per_nm": -0.4, "part of the line that is screening by the other layers, in the continuum model, eV": -0.54}, {"line": "Si 2p", "layer": "amorphous SiO₂ between interfaces 3 and 4", "inner_atoms": 8, "of_which_a_hole_counts_in_the_mean": 3, "shift_eV": {"HSE06": 3.9, "r²SCAN": 3.99, "PBEsol": 3.58}, "Si 2p binding energy from the valence edge of Si, eV": {"HSE06": 103.03, "r²SCAN": 103.27, "PBEsol": 103.17}, "standard_deviation_of_their_initial_state_shifts_in_PBEsol_eV": 0.51, "slope_of_the_layer's_initial_state_shifts_along_z_in_PBEsol_eV_per_nm": -0.11, "part of the line that is screening by the other layers, in the continuum model, eV": -0.56}], "atoms_with_a_hole": [{"atom": "Si53", "place": "7.2 Å into the Si from interface 1", "bonds_angstrom": {"Si45": 2.353, "Si62": 2.354, "Si63": 2.354, "Si48": 2.365}, "iao_charge": 0.0, "Si 2p shift, eV": {"HSE06": 0.0, "r²SCAN": 0.0, "PBEsol": 0.0}, "parts_of_PBEsol's_shift_eV": {"initial_state": 0.0, "final_state": 0.0}}, {"atom": "Si91", "place": "0.6 Å into the Si from interface 1", "bonds_angstrom": {"H102": 1.479, "O97": 1.66, "Si81": 2.312, "Si88": 2.326}, "iao_charge": 0.67, "Si 2p shift, eV": {"HSE06": 0.94, "r²SCAN": 1.0, "PBEsol": 0.85}, "parts_of_PBEsol's_shift_eV": {"initial_state": 0.24, "final_state": 0.61}}, {"atom": "Si93", "place": "0.5 Å into the Si from interface 1", "bonds_angstrom": {"H104": 1.491, "Si82": 2.368, "Si87": 2.377, "Si92": 2.434}, "iao_charge": 0.07, "Si 2p shift, eV": {"HSE06": 0.25, "r²SCAN": 0.26, "PBEsol": 0.19}, "parts_of_PBEsol's_shift_eV": {"initial_state": -0.02, "final_state": 0.21}}, {"atom": "Si275", "place": "1.8 Å into the amorphous SiO₂ from interface 1", "bonds_angstrom": {"O205": 1.615, "O214": 1.617, "O100": 1.633, "O103": 1.635}, "iao_charge": 1.83, "Si 2p shift, eV": {"HSE06": 3.69, "r²SCAN": 3.79, "PBEsol": 3.4}, "parts_of_PBEsol's_shift_eV": {"initial_state": 1.54, "final_state": 1.86}}, {"atom": "Si217", "place": "3.0 Å into the amorphous SiO₂ from interface 1", "bonds_angstrom": {"O221": 1.607, "O129": 1.627, "O237": 1.639, "O272": 1.642}, "iao_charge": 1.82, "Si 2p shift, eV": {"HSE06": 3.94, "r²SCAN": 4.04, "PBEsol": 3.65}, "parts_of_PBEsol's_shift_eV": {"initial_state": 1.68, "final_state": 1.97}}, {"atom": "Si254", "place": "2.5 Å into the amorphous SiO₂ from interface 2", "bonds_angstrom": {"O120": 1.603, "O241": 1.613, "O214": 1.62, "O156": 1.627}, "iao_charge": 1.83, "Si 2p shift, eV": {"HSE06": 3.56, "r²SCAN": 3.65, "PBEsol": 3.29}, "parts_of_PBEsol's_shift_eV": {"initial_state": 1.26, "final_state": 2.03}}, {"atom": "Si131", "place": "2.6 Å into the amorphous SiO₂ from interface 3", "bonds_angstrom": {"O161": 1.602, "O213": 1.612, "O276": 1.658, "O258": 1.672}, "iao_charge": 1.83, "Si 2p shift, eV": {"HSE06": 4.58, "r²SCAN": 4.65, "PBEsol": 4.21}, "parts_of_PBEsol's_shift_eV": {"initial_state": 2.22, "final_state": 1.99}}, {"atom": "Si154", "place": "2.5 Å into the amorphous SiO₂ from interface 4", "bonds_angstrom": {"O171": 1.607, "O180": 1.614, "O177": 1.641, "O118": 1.646}, "iao_charge": 1.8, "Si 2p shift, eV": {"HSE06": 3.16, "r²SCAN": 3.27, "PBEsol": 2.91}, "parts_of_PBEsol's_shift_eV": {"initial_state": 1.06, "final_state": 1.85}}, {"atom": "Si257", "place": "2.4 Å into the amorphous SiO₂ from interface 4", "bonds_angstrom": {"O177": 1.619, "O117": 1.623, "O223": 1.63, "O213": 1.634}, "iao_charge": 1.83, "Si 2p shift, eV": {"HSE06": 3.87, "r²SCAN": 3.96, "PBEsol": 3.56}, "parts_of_PBEsol's_shift_eV": {"initial_state": 1.6, "final_state": 1.96}}, {"atom": "Si8", "place": "0.3 Å into the Si from interface 4", "bonds_angstrom": {"O108": 1.624, "O118": 1.647, "Si11": 2.381, "Si14": 2.396}, "iao_charge": 1.08, "Si 2p shift, eV": {"HSE06": 1.81, "r²SCAN": 1.85, "PBEsol": 1.64}, "parts_of_PBEsol's_shift_eV": {"initial_state": 1.0, "final_state": 0.64}}, {"atom": "Si5", "place": "0.6 Å into the Si from interface 4", "bonds_angstrom": {"O115": 1.643, "Si14": 2.329, "Si13": 2.348, "Si6": 2.436}, "iao_charge": 0.59, "Si 2p shift, eV": {"HSE06": 0.98, "r²SCAN": 0.99, "PBEsol": 0.89}, "parts_of_PBEsol's_shift_eV": {"initial_state": 0.54, "final_state": 0.35}}, {"atom": "Si12", "place": "1.8 Å into the Si from interface 4", "bonds_angstrom": {"Si3": 2.32, "Si20": 2.349, "Si2": 2.378, "Si17": 2.384}, "iao_charge": -0.16, "Si 2p shift, eV": {"HSE06": -0.17, "r²SCAN": -0.18, "PBEsol": -0.16}, "parts_of_PBEsol's_shift_eV": {"initial_state": -0.26, "final_state": 0.1}}], "agreement_of_the_functionals_on_those_shifts": {"margin": 0.1, "all methods": {"on_each_atom's_sign": {"agree": 11, "disagree": 0, "too_close_to_tell": 1}, "on_each_pair's_order": {"agree": 64, "disagree": 0, "too_close_to_tell": 2}}, "r²SCAN against HSE06": {"on_each_atom's_sign": {"agree": 11, "disagree": 0, "too_close_to_tell": 1}, "on_each_pair's_order": {"agree": 64, "disagree": 0, "too_close_to_tell": 2}, "mean_difference": 0.0558, "mean_absolute_difference_as_percent_of_the_mean_size": 2.6, "mean_absolute_difference_in_changes_between_atoms_as_percent_of_their_mean_size": 2.5}, "PBEsol against HSE06": {"on_each_atom's_sign": {"agree": 11, "disagree": 0, "too_close_to_tell": 1}, "on_each_pair's_order": {"agree": 64, "disagree": 0, "too_close_to_tell": 2}, "mean_difference": -0.182, "mean_absolute_difference_as_percent_of_the_mean_size": 8.2, "mean_absolute_difference_in_changes_between_atoms_as_percent_of_their_mean_size": 7.5}}, "PBEsol's initial-state shifts of all the Si atoms, with no hole": [{"layer": "Si", "bonded_to": "two Si, one H and one O", "atoms": 2, "mean_eV": 0.28, "range_eV": [0.24, 0.33]}, {"layer": "Si", "bonded_to": "three Si and one H", "atoms": 2, "mean_eV": -0.12, "range_eV": [-0.22, -0.02]}, {"layer": "Si", "bonded_to": "two O and two Si", "atoms": 10, "mean_eV": 0.92, "range_eV": [0.68, 1.2]}, {"layer": "Si", "bonded_to": "three Si and one O", "atoms": 2, "mean_eV": 0.63, "range_eV": [0.54, 0.72]}, {"layer": "Si", "bonded_to": "four Si", "atoms": 80, "mean_eV": -0.05, "range_eV": [-0.56, 0.17]}, {"layer": "amorphous SiO₂ between interfaces 1 and 2", "bonded_to": "four O", "atoms": 13, "mean_eV": 1.38, "range_eV": [0.91, 1.8]}, {"layer": "amorphous SiO₂ between interfaces 3 and 4", "bonded_to": "four O", "atoms": 13, "mean_eV": 1.53, "range_eV": [0.79, 2.31]}], "median minutes for one hole on 32 CPUs, with each functional starting from the last one's orbitals": {"PBEsol": 7.2, "r²SCAN": 9.3, "HSE06": 49.3}, "run_times": ["single points of the ground state in VASP, in PBEsol, then r²SCAN, then HSE06 (289 atoms): 2,953 s on 32 vCPUs (AMD EPYC).", "single points with a core hole in VASP, in PBEsol, then r²SCAN, then HSE06, 12 runs (289 atoms): 2,577 to 5,920 s each on 32 vCPUs (AMD EPYC, Intel Xeon)."]}